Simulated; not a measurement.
{"formula": "CaCu3Ge", "space_group": "Cmcm", "property": "orbital make-up of the electronic states", "method": {"name": "r²SCAN, with Löwdin's projections of the states", "program": "our DFT code", "known_error": "In our tests on 61 crystals, our DFT code and VASP agreed within 0.05 eV on a centre and 1 point on a share nine times in ten, but another choice of orbitals often changes a share by 10 to 60% of itself, and typically moves a centre by 0.1 eV, or by 0.3 for an early metal's d and 0.7 for a metal's p."}, "notes": ["Our DFT code projects the states on free atoms' orbitals, made orthogonal by Löwdin's method, and our own script averages over energy, so counts and shares are approximate.", "A shell's centre is the mean energy of the middle 80% of its filled states, over all its element's atoms, and its marks are the means around their 10% and 90% points. Its count includes its share of the bonds, so a formally empty shell has one too.", "Energies are from the Fermi level, and states are counted down to −12 eV, or −17 for Ge 4s and Ge 4p. A shell may have gaps between its marks, so its centre is a mean and needn't be a level. Weight in a distant band can pull a mark far out, and the centre too.", "Densities of states are of both spins, and are converged to about 5%, except beside narrow peaks and in dips. Those at the Fermi level are averaged over about 0.1 eV, so beside a steep edge they take in its tail.", "The rest of the states lies in shells that aren't named, such as most elements' outer s, or in no orbital, as between the atoms. Most metals' empty p shells aren't projected on, so their neighbours' counts and shares take in part of that weight.", "The empty d shell of Ca is projected on for the shares, and not for the counts.", "The d shell of Ca is wide enough to take in part of the neighbours' states, so its weight at the Fermi level can be too high."], "values": {"filled_shells": {"Cu 3d": {"electrons_per_atom": 9.8, "centre_eV": -3.04, "lower_mark_eV": -4.0, "upper_mark_eV": -1.9}, "Ge 4s": {"electrons_per_atom": 1.6, "centre_eV": -8.76, "lower_mark_eV": -10.1, "upper_mark_eV": -2.7}, "Ge 4p": {"electrons_per_atom": 3.7, "centre_eV": -2.87, "lower_mark_eV": -5.3, "upper_mark_eV": -0.4}}, "states_at_the_fermi_level_per_eV_per_atom": 0.43, "mean_states_per_eV_per_atom_in_ranges_from_the_fermi_level": {"−1.5 to 0 eV": 0.46, "−0.3 to 0 eV": 0.41, "0 to 0.3 eV": 0.47, "0 to 1.5 eV": 0.33}, "shares_at_the_fermi_level_percent": {"Ge 4p": 28, "Ca 3d": 21, "Cu 3d": 18, "Ge 4s": 1, "the rest": 32}, "states_at_the_fermi_level_per_eV_per_atom_of_its_element": {"Ca 3d": 0.46, "Cu 3d": 0.13, "Ge 4s": 0.032, "Ge 4p": 0.6}}, "structure": {"cell": {"a": 5.995, "b": 9.744, "c": 5.727}, "sites": [["Ca", "4c", 0, 0.2341, 0.25], ["Cu", "4c", 0, 0.8957, 0.25], ["Cu", "8e", 0.2839, 0, 0], ["Ge", "4c", 0, 0.6508, 0.25]], "relaxed_in": "r²SCAN", "starting_structure": "a calculated one from the Alexandria database"}, "ground_state": {"method": "r²SCAN", "program": "our DFT code", "energy_above_hull_meV_per_atom": 105, "magnetic_order": "none"}, "notes_on_the_results": {"notes": ["Within 1.5 eV of the Fermi level the density of states, per eV and atom and averaged over about 0.1 eV, is highest (0.59) at −1.00 eV. Within 1.5 eV of the Fermi level it is lowest (0.23) at +1.15 eV."]}, "run_times": {"this_property": ["Our DFT code, r²SCAN single point with density of states, 2 runs (10 atoms, 294 k-points, 2,028-point k-mesh for the density of states): 30 to 37 s each on 16 vCPUs.", "Of these, the runs added for the analysis of the shells (methods run: r²SCAN) used 8.0 vCPU-minutes.", "Of these, the runs added for the analysis of the Fermi level (methods run: r²SCAN) used 9.9 vCPU-minutes.", "A calculation may also rest on runs that weren't added for it."]}}